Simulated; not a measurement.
{"formula": "Sc11Pt4In9", "space_group": "Cmmm", "property": "relaxed structure and formation energy", "method": {"name": "r²SCAN", "program": "dft", "known_error": "On alloys and other crystals with few anions or none in our tests, it missed measured formation enthalpies by 0.05 eV per atom and volumes by 1.5% on average. Its competing phases and elements may have used any of our builds. Put on one zero, their energies agreed within 0.13 meV per atom in nine of ten, but about one magnetic run in fifty ended in another state."}, "notes": ["A learned potential took the relaxation's first steps, and DFT finished it. No distortion of lower symmetry was looked for, except any that an order of spins or orbitals brings, so the crystal may be unstable against one.", "The values with spin–orbit coupling rest on a further run, with no atom moved and the spins started along c. All the others leave it out.", "The hull is built from a list of measured and predicted phases of these elements, in the same method. Most of those were relaxed by a learned potential and then loosely by DFT, which in a few left the potential's cell as it was.", "In our tests the cohesive energies of 22 transition metals missed by 0.4 eV per atom on average, and a compound carries its elements' errors in proportion.", "The states at the Fermi level are averaged over about 0.1 eV.", "A label such as Sc1 counts that element's sites, in the structure's order.", "The formation energy is relative to hcp Sc (ferromagnetic in r²SCAN, unlike the real metal; the moments lower that metal by about 40 meV per Sc atom), fcc Pt and tetragonal In.", "Our list of phases has no other structure of this formula, so none was compared."], "caution": "Some of these results are doubtful; see the notes after them.", "values": {"formation_energy_eV_per_atom": -0.869, "energy_above_hull_meV_per_atom": 0, "cohesive_energy_eV_per_atom": 4.56, "band_gap_eV": 0.0, "states_at_fermi_level_per_eV_per_atom": 0.4, "unenhanced_sommerfeld_coefficient_mJ_per_K2_per_mol_of_atoms": 0.95, "density_g_per_cm3": 7.62, "volume_Å3_per_atom": 20.96, "magnetic_order": "ferromagnetic", "kind_of_order_is_decided_in_this_method": false, "net_moment_μB_per_formula_unit": 0.67, "formation_energy_with_spin_orbit_eV_per_atom": -0.866, "band_gap_with_spin_orbit_eV": 0.0, "states_at_fermi_level_with_spin_orbit_per_eV_per_atom": 0.41, "dimensions_of_bonding": 3, "is_polar": false, "nearest_neighbours_Å": {"Sc–Pt": 2.68, "Pt–In": 2.95, "Sc–In": 3.04}, "neighbours": {"Sc1": "8 In at 3.04 Å and 4 Sc (2 at 3.34 and 2 at 3.39 Å) [cuboctahedron]", "Sc2 and Sc4": "4 Pt at 2.78 to 2.79 Å, 6 In at 3.17 to 3.28 Å and 2 Sc at 3.39 Å", "Sc3": "8 In (4 at 3.12 and 4 at 3.19 Å) and 5 Sc (1 at 3.34, 2 at 3.39 and 2 at 3.43 Å)", "Sc5": "2 Pt at 2.68 Å (78° apart), 6 In (2 at 3.04, 2 at 3.07 and 2 at 3.17 Å) and 4 Sc (1 at 3.32, 2 at 3.39 and 1 at 3.43 Å)", "Pt": "6 Sc (2 at 2.68, 2 at 2.78 and 2 at 2.79 Å) and 3 In (1 at 2.95, 1 at 2.99 and 1 at 3.03 Å)", "In1": "4 Pt at 3.03 Å, 8 Sc (4 at 3.17 and 4 at 3.18 Å) and 2 In at 3.39 Å", "In2": "1 Pt at 2.99 Å, 3 In (1 at 3.00 and 2 at 3.39 Å) and 8 Sc at 3.07 to 3.28 Å [distorted anticuboctahedron]", "In3": "1 Pt at 2.95 Å, 8 Sc (4 at 3.04, 2 at 3.19 and 2 at 3.28 Å) and 3 In (1 at 3.06 and 2 at 3.39 Å) [distorted anticuboctahedron]"}, "shortest_distances_of_other_pairs_Å": {"Pt–Pt": 3.39}, "lowest_mixture_of_other_formulas": [{"formula": "Sc3Pt2In3", "space_group": "P-62m", "share_of_atoms": 0.5, "formation_energy_eV_per_atom": -0.958, "structure_is_from": "OQMD"}, {"formula": "ScIn", "space_group": "P4/mmm", "share_of_atoms": 0.375, "formation_energy_eV_per_atom": -0.556, "structure_is_from": "the Materials Project"}, {"formula": "Sc2Pt", "space_group": "Pnma", "share_of_atoms": 0.125, "formation_energy_eV_per_atom": -1.047, "structure_is_from": "the Materials Project"}], "energy_above_that_mixture_meV_per_atom": -51}, "structure": {"cell": {"a": 14.065, "b": 21.09, "c": 3.392}, "sites": [["Sc", "2a", 0, 0, 0], ["Sc", "4g", 0.3098, 0, 0], ["Sc", "4i", 0, 0.1582, 0], ["Sc", "4i", 0, 0.3726, 0], ["Sc", "8p", 0.2434, 0.1713, 0], ["Pt", "8q", 0.1522, 0.3984, 0.5], ["In", "2c", 0.5, 0, 0.5], ["In", "8q", 0.1068, 0.2598, 0.5], ["In", "8q", 0.1428, 0.0726, 0.5]], "relaxed_in": "r²SCAN", "before_relaxation": {"source": "a calculated one from the Alexandria database", "space_group": "Cmmm", "cell": {"a": 14.137, "b": 21.148, "c": 3.399}, "sites": [["Sc", "2a", 0, 0, 0], ["Sc", "4g", 0.3077, 0, 0], ["Sc", "4i", 0, 0.1579, 0], ["Sc", "4i", 0, 0.3708, 0], ["Sc", "8p", 0.2434, 0.1718, 0], ["Pt", "8q", 0.1518, 0.3985, 0.5], ["In", "2c", 0.5, 0, 0.5], ["In", "8q", 0.1073, 0.2589, 0.5], ["In", "8q", 0.1419, 0.0729, 0.5]]}}, "notes_on_the_results": {"notes": ["Another state ties with parallel spins, which are shown by convention.", "The relaxed crystal is itself among the listed phases, one from Alexandria.", "The magnetic order is undecided, since the lowest states are too close to rank with confidence. DFT often gives a metal weak moments that the real one lacks, so this one's may not be real."]}, "run_times": {"relaxation_and_ground_state": ["The learned potential PET-MAD, first guess at the structure, which DFT may not use (24 atoms): 14 s on 4 vCPUs (AMD EPYC).", "r²SCAN single point, 2 runs (24 atoms): 25 s (64 k-points, light settings) and 48 s (20 k-points, spin-polarised) on 4 vCPUs (Intel Xeon).", "r²SCAN single point, 18 runs (spin-polarised): from 16 s (24 atoms, 64 k-points, light settings) to 2.0 min (48 atoms, 48 k-points, light settings) on 16 vCPUs, summing to 18 min.", "r²SCAN relaxation (24 atoms, 99 k-points, spin-polarised, 5 steps): 72 s on 16 vCPUs (AMD EPYC).", "r²SCAN single point with band energies (24 atoms, 192 k-points, bands at 104 k-points, spin-polarised): 1.8 min on 16 vCPUs (AMD EPYC).", "r²SCAN single point with density of states (24 atoms, 48 k-points, 384-point k-mesh for the density of states, spin-polarised): 51 s on 16 vCPUs (AMD EPYC).", "r²SCAN+SOC single point with density of states (24 atoms, 48 k-points, 384-point k-mesh for the density of states): 3.3 min on 16 vCPUs (AMD EPYC).", "Together these used 6.7 vCPU-hours."]}}